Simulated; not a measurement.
{"formula": "BaAl2Te4", "space_group": "I422", "property": "relaxed structure and formation energy", "method": {"name": "r²SCAN+rVV10", "program": "dft"}, "notes": ["A learned potential took the relaxation's first steps, and DFT finished it. No distortion of lower symmetry was looked for, except any that an order of spins or orbitals brings, so the crystal may be unstable against one.", "The values with spin–orbit coupling rest on a further run, with no atom moved. All the others leave it out.", "The hull is built from a list of measured and predicted phases of these elements, in the same method. Most of those were relaxed by a learned potential and then loosely by DFT, which in a few left the potential's cell as it was.", "The formation energy is relative to bcc Ba, fcc Al and trigonal Te.", "The relaxed crystal is itself among the listed phases, one from the Materials Project.", "The gap in r²SCAN+rVV10 is typically 20 to 30% too narrow, by our tests.", "With spin–orbit coupling a gap in r²SCAN+rVV10 is usually too narrow, so it needn't be nearer the real one than the gap without."], "structure": {"cell": {"a": 8.564, "c": 6.699}, "sites": [["Ba", "2a", 0, 0, 0], ["Al", "4c", 0, 0.5, 0], ["Te", "8j", 0.1676, 0.6676, 0.25]], "relaxed_in": "r²SCAN+rVV10", "before_relaxation": {"source": "a calculated one from the Materials Project", "space_group": "I422", "cell": {"a": 8.689, "c": 6.73}, "sites": [["Ba", "2a", 0, 0, 0], ["Al", "4c", 0, 0.5, 0], ["Te", "8j", 0.165, 0.665, 0.25]]}}, "values": {"formation_energy_eV_per_atom": -1.053, "energy_above_hull_meV_per_atom": 9, "cohesive_energy_eV_per_atom": 3.87, "band_gap_eV": 1.92, "gap_is_direct": false, "least_direct_gap_eV": 2.07, "density_g_per_cm3": 4.74, "volume_Å3_per_atom": 35.09, "magnetic_order": "none", "formation_energy_with_spin_orbit_eV_per_atom": -1.043, "band_gap_with_spin_orbit_eV": 1.69, "least_direct_gap_with_spin_orbit_eV": 2.05, "dimensions_of_bonding": 3, "is_polar": false, "nearest_neighbours_Å": {"Al–Te": 2.63, "Ba–Te": 3.6}, "neighbours": {"Ba": "8 Te at 3.60 Å", "Al": "4 Te at 2.63 Å [AlTe₄ tetrahedron, angles 101 to 114°]", "Te": "2 Al at 2.63 Å (79° apart) and 2 Ba at 3.60 Å"}, "shortest_distances_of_other_pairs_Å": {"Al–Al": 3.35}, "lowest_mixture_of_other_formulas": [{"formula": "BaAl4Te7", "space_group": "Pmn2_1", "share_of_atoms": 0.857, "formation_energy_eV_per_atom": -0.805, "structure_is_by_analogy": true}, {"formula": "BaTe", "space_group": "Fm-3m", "share_of_atoms": 0.143, "formation_energy_eV_per_atom": -2.114, "structure_is_from": "the Materials Project"}], "energy_above_that_mixture_meV_per_atom": -61}, "measured": ["Measured on BaAl2Te4 (P4/nbm): volume 34.77 Å³/atom (diffraction)."], "notes_on_the_results": {"notes": ["Through its 8 Te, Ba shares edges with 4 Al, and corners with 8 Ba and 8 Al. Through its 4 Te, Al shares edges with 2 Ba and 2 Al, and corners with 4 Ba.", "The crystal lies 9 meV per atom above another structure of this formula, a measured one (COD 1536649) in space group P4/nbm. That structure has a formation energy of −1.061 eV per atom and 34.9 Å³ per atom, and is listed with 14 atoms in its primitive cell. On its own mesh of k-points, that structure's gap is 1.9 eV in r²SCAN+rVV10.", "No moments survive from a start with parallel spins.", "The band gap is indirect, from Γ to the zone-boundary point k = (1, 0, 0). The least direct gap lies at the zone-boundary point k = (1, 0, 0). Here k is in the reciprocal axes of the conventional cell."], "on_the_method": {"known_error": "On compounds with a large volume per atom in our tests, it missed measured formation enthalpies by 0.06 eV per atom and volumes by 1.7% on average. Its competing phases and elements may have used any of our builds. Put on one zero, their energies agreed within 0.13 meV per atom in nine of ten, but about one magnetic run in fifty ended in another state."}}, "run_times": {"relaxation_and_ground_state": ["The learned potential PET-MAD, first guess at the structure, which DFT may not use (7 atoms): 14 s on 4 vCPUs (AMD EPYC).", "r²SCAN+rVV10 single point, 2 runs (7 atoms): 6 s (3×3×3 k-mesh) and 9 s (45 k-points, spin-polarised) on 4 vCPUs (AMD EPYC).", "r²SCAN+rVV10 relaxation (7 atoms, 45 k-points, 6 steps): 19 s on 4 vCPUs (AMD EPYC).", "r²SCAN+rVV10 relaxation (7 atoms, 192 k-points, 4 steps): 8 s on 16 vCPUs (AMD EPYC).", "r²SCAN+rVV10 single point with band energies, 2 runs (7 atoms, 45 k-points): 10 s (bands at 34 k-points) and 10 s (bands at 14 k-points) on 4 vCPUs (AMD EPYC).", "r²SCAN+rVV10+SOC single point with band energies (7 atoms, 3×3×3 k-mesh, bands at 8 k-points): 14 s on 4 vCPUs (AMD EPYC).", "r²SCAN+rVV10+SOC single point with band energies (7 atoms, 3×3×3 k-mesh, with a search for the band edges over many further k-points): 7 s on 16 vCPUs (AMD EPYC).", "Together these used 9.5 vCPU-minutes."]}}